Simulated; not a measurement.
{"formula": "TiSnO4", "space_group": "Cm", "property": "point defect", "of": {"defect": "interstitial H"}, "method": {"name": "DD-RSH-CAM supercell at one k-point, with the atoms held where r²SCAN left them after a search in PBEsol, and corrected for its size", "program": "Our DFT code for the hybrid's energies, with VASP 6.6.1 for the search and the defect's orbitals, our DFT code for the band gap and the permittivities, and pydefect 0.10.1 for the correction", "known_error": "This sort of defect wasn't checked systematically, but donors' levels deeper than 0.1 eV were 0.4 eV from measured ones on average, and anion vacancies' 0.2 eV. Those checks against measurement, and any on this hybrid's levels in the notes, took its energies from VASP, and weren't repeated with our DFT code's, which are used here."}, "notes": ["Charges from +1 to −1 were calculated, in a supercell of 90 atoms whose images lie 9.9 Å apart. There, at one mean-value k-point, away from Γ, VASP relaxed ten defect structures with PBEsol, and then, with r²SCAN, the best at each charge that the defect held. A relaxation stops, often at its first step in the second functional, once it is predicted to gain under 4 meV more in the first or 8 meV in the second, and that gain is counted. One that runs out of steps may have up to 50 meV left. The size correction (after Kumagai and Oba) uses a static permittivity of 19 to 59 by axis.", "Only its likeliest places were calculated, so a lower one may have been missed. Only the nearest neighbours are listed, so longer bonds may be left out.", "The remaining notes are on the crystal's structure and ground state.", "The gap in r²SCAN is typically 20 to 30% too narrow, by our tests."], "caution": "Some of these results are doubtful; see the notes after them.", "structure": {"cell": {"a": 9.078, "b": 6.603, "c": 7.346, "beta": 112.33}, "sites": [["Ti", "2a", 0, 0, 0], ["Ti", "2a", 0.02, 0, 0.5073], ["Ti", "2a", 0.3414, 0, 0.8175], ["Sn", "2a", 0.343, 0, 0.317], ["Sn", "2a", 0.6761, 0, 0.1499], ["Sn", "2a", 0.6811, 0, 0.6532], ["O", "2a", 0.1153, 0, 0.7772], ["O", "2a", 0.2446, 0, 0.5303], ["O", "2a", 0.4383, 0, 0.1052], ["O", "2a", 0.5667, 0, 0.8463], ["O", "2a", 0.7909, 0, 0.4534], ["O", "2a", 0.9136, 0, 0.1893], ["O", "4b", 0.0144, 0.297, 0.4802], ["O", "4b", 0.1692, 0.1922, 0.1442], ["O", "4b", 0.351, 0.3019, 0.829]], "relaxed_in": "r²SCAN", "starting_structure": "a calculated one from the Materials Project"}, "values": {"host_band_gap_eV": 4.85, "stable_charges": [1, 0], "further_charges_may_be_stable": true, "transition_levels": [{"charges": "+1/0", "above_valence_band_eV": 3.63, "below_conduction_band_eV": 1.22}]}, "ground_state": {"method": "r²SCAN", "program": "our DFT code", "energy_above_hull_meV_per_atom": 34, "magnetic_order": "none"}, "notes_on_the_results": {"notes": ["VASP then ran DD-RSH-CAM on two of the defect's structures and on the perfect cell, with the atoms held. Those are the states that were stable in r²SCAN or might become so, and the hybrid hasn't tested any other charge. The valence-band top is the perfect cell's highest level, moved by r²SCAN's step from its k-point to the true top, and the gap of 4.8 eV is DD-RSH-CAM's by our DFT code. These values leave out spin–orbit coupling, which hardly changes the ground state's gap. DD-RSH-CAM's share of exact exchange falls from 100% at short range to 20% at long range, which is the inverse of the crystal's electronic permittivity, and is half way between at 0.3 Å. Where a band edge is made of d levels whose shell isn't full, DD-RSH-CAM's gap can be far too wide: by 1 to 3 eV in the monoxides from MnO to NiO (Liu et al., 2020, J. Phys.: Condens. Matter 32, 015502). In our tests it is 0.7 eV too wide in TiO₂, whose shell is empty, and in LiCoO₂, whose cobalt has no moment, it is 6.5 eV where HSE06 gives 4.2. Our DFT code then ran each of VASP's DD-RSH-CAM supercells again, with its own PAW files, starting from VASP's spins, and sought no other spin. The hybrid's energies and forces, the potentials for its size corrections and the perfect cell's levels are all our DFT code's. VASP's runs give only the shapes and heights of the defect's orbitals, which decide whether a state counts, and the atoms' shares of the spin.", "As the Fermi level rises through the gap, the defect's charge goes from +1 to 0. (+1/0) lies 3.63 eV above the valence-band top and 1.22 eV below the conduction-band bottom. No negative state was found to be stable in the gap (but no starting structure put a second electron into the first one's distortion).", "Counting from the valence-band top, the study from r²SCAN's energies, in HSE06's gap of 3.7 eV, has (+1/0) at 3.17 eV. That puts (+1/0) 0.50 eV below HSE06's conduction-band bottom. That study's energy at a charge of 0 isn't plain r²SCAN's, whose self-interaction tends to spread a carrier. The trapped electron's energy is taken from its orbital, as calculated in the same structure without that carrier.", "At a charge of +1, it has 1 O at 0.98 Å. At a charge of 0, with one unpaired electron and 93% of the atoms' spin on one Ti, it has 1 O at 0.98 Å.", "At a charge of 0, DD-RSH-CAM leaves a force of 0.7 eV/Å, net of any in the perfect cell, on an atom, so that state might gain up to some tenths of an eV by relaxing. With self-interaction taken out, the study in r²SCAN traps an electron 0.50 eV from the conduction-band bottom, at a charge of 0. Methods can differ by half an eV or more on such a carrier, even on one structure.", "The remaining notes are on the crystal's structure and ground state.", "Another structure of this formula, one from the Materials Project in space group Cmmm, lies 9 meV per atom below the crystal."]}, "run_times": {"this_property": ["Our DFT code, r²SCAN DFPT permittivity and Born charges with their ground state (18 atoms, 75 k-points, further k-points of its own for the field's response): 32 s on 16 vCPUs (AMD EPYC).", "Our DFT code, RPA@r²SCAN dielectric matrix at one q-point with its ground state (18 atoms, 4 k-points, 850 empty bands, 150 eV screening cutoff): 19 s on 16 vCPUs (AMD EPYC).", "Our DFT code, DD-RSH-CAM single point (18 atoms, 48 k-points): 63 s on 16 vCPUs (AMD EPYC).", "Our DFT code, r²SCAN single point (18 atoms, 48 k-points): 13 s on 4 vCPUs (AMD EPYC).", "Our DFT code, HSE06 single point (18 atoms, 48 k-points): 56 s on 16 vCPUs (AMD EPYC).", "Our DFT code, r²SCAN single point with band energies (18 atoms, 100 k-points, bands at 4 k-points): 22 s on 4 vCPUs (AMD EPYC).", "Our DFT code, r²SCAN DFPT Γ-point phonons, permittivity and Born charges with their ground state (18 atoms, 75 k-points, further k-points of its own for the field's response): 65 s on 16 vCPUs (AMD EPYC).", "pydefect, finite-size charge corrections, 20 runs: 2 to 4 s each on 4 vCPUs (AMD EPYC), summing to 51 s.", "Our DFT code, DD-RSH-CAM single point of a supercell, 3 runs (1 k-point): from 8.8 min (90 atoms) to 44 min (91 atoms, spin-polarised) on 4 vCPUs (Intel Xeon), summing to 64 min.", "Its runs, timed or not, include those on the perfect crystal, and the semilocal search for the defect's structures."]}}